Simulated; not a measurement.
{"formula": "BN", "space_group": "Fmm2", "property": "large polarons", "method": {"name": "r²SCAN+rVV10, by Fröhlich's model and Feynman's solution of it, from the band masses, the Born charges and the vibrations at Γ, with the response to a field in r²SCAN", "program": "dft", "known_error": "In our tests on six simple semiconductors and halides, the electrons' coupling lay within 20% of the value that follows from measurements in five (listed by Devreese, arXiv:cond-mat/0004497) and was half of it in CuCl (whose measured phonon we took from memory), and holes, edges of d or f bands and compounds of Pb, Bi or Po weren't tested."}, "notes": ["Masses are in electron masses, at the polar phonons' energy from each band edge, and α is the Fröhlich coupling. The model leaves out short-range forces, which can trap a carrier whatever its α.", "Here k is in the reciprocal vectors of the cell that is given.", "The remaining notes are on the crystal's structure and ground state.", "The gap in r²SCAN+rVV10 is typically 20 to 30% too narrow, by our tests."], "caution": "Some of these results are doubtful; see the notes after them.", "structure": {"cell": {"a": 2.502, "b": 6.586, "c": 4.327}, "sites": [["B", "4a", 0, 0, 0], ["N", "4a", 0, 0, 0.3335]], "relaxed_in": "r²SCAN+rVV10", "starting_structure": "a calculated one from the Materials Project"}, "values": {"electron_frohlich_coupling": 0.437, "electron_polaron_binding_meV": 78, "electron_polaron_mass_m_e": 0.52, "hole_frohlich_coupling": 0.566, "hole_polaron_binding_meV": 100, "hole_polaron_mass_m_e": 1.0, "mean_longitudinal_polar_phonon_meV": 179}, "ground_state": {"method": "r²SCAN+rVV10", "program": "dft", "energy_above_hull_meV_per_atom": 0, "magnetic_order": "none"}, "notes_on_the_results": {"notes": ["ε∞ is 3.85 and ε₀ is 5.17, and 1/ε∞ − 1/ε₀, as a mean over directions, is 0.0644. The longitudinal polar modes that screen most lie between 101 and 201 meV.", "Electrons, at the zone-boundary point k = (0, 1, 1): the conductivity mass is 0.47, and α uses ⟨√m⟩² = 0.59. Summed over the polar modes, α is 0.44, and with a mean phonon of 178 meV the length √(ħ/2mω) is 6.0 Å. The polaron is bound by 78.3 meV, and its mass is 0.52. With the band's anisotropy, the coupling is taken to add to the polaron's mass as α = 0.56 would in a round band. By direction and band, the masses run from about 0.22 to 2.3 or more, so one mass stands for them only roughly.", "Holes, at a point near k = (0.27, 0, 1): the conductivity mass is 0.94, and α uses ⟨√m⟩² = 0.98. Summed over the polar modes, α is 0.57, and with a mean phonon of 176 meV the length √(ħ/2mω) is 4.7 Å. That is only a few atomic spacings, so the model's values are rough. The polaron is bound by 100 meV, and its mass is 1.0.", "In this method a strain lowers the structure's energy, so it is mechanically unstable, and these values are for it undistorted."]}, "run_times": {"this_property": ["r²SCAN+rVV10 finite-difference Γ-point phonons with their ground state (2 atoms, 480 k-points): 31 s on 4 vCPUs (AMD EPYC).", "r²SCAN DFPT permittivity and Born charges with their ground state (2 atoms, 480 k-points, 2,240-point k-mesh for the field's response in a reduced basis): 49 s on 4 vCPUs (AMD EPYC).", "r²SCAN+rVV10 single point with band energies, 3 runs (2 atoms, 480 k-points): from 2 s (bands at 56 k-points) to 2 s (bands at 5 k-points) on 4 vCPUs (AMD EPYC), summing to 6 s.", "Together these used 5.7 vCPU-minutes."]}}